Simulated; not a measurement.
{"formula": "Ca3Cr2Si3O12", "space_group": "Ia-3d", "property": "formation and cohesive energy", "units": {"formation energy": "eV per atom", "cohesive energy": "eV per atom"}, "notes": ["The measured volume is a single paper's, mostly at room temperature, and other papers' can differ from it by 1 or 2%.", "These energies are for 0 K, without zero-point motion, and without spin–orbit coupling unless their method names it.", "The starting structure is a measured one from the Crystallography Open Database, with 80 atoms in the primitive cell.", "The ground states with a U are in r²SCAN+U (U = 1 eV on Cr) and PBE+U (U = 2.8 eV on Cr).", "Each ground state has the lowest of a few collinear magnetic orders, which needn't be the real crystal's.", "A method without structure_from relaxed the crystal itself. Its time sums all of its runs on this crystal, with any search of magnetic orders. A method with structure_from starts from that ground state, whose runs its time leaves out, and so does one with relaxed_again_from, which then relaxes the crystal by its own method. Runs on elements and free atoms, which many crystals share, are mostly left out too. Machines differ, so like runs' times can differ severalfold. K-points are counted before symmetry."], "calculated": {"the local density approximation": [{"method": "LDA", "program": "our DFT code", "notes": ["Its PAW files were made for PBE, and in tests two programs' LDA formation energies typically differed by 0.01 eV per atom, and by 0.02 in oxides."], "values": {"formation energy": -3.098}, "volume_above_measured_percent": -4.0, "magnetic_order": "antiferromagnetic", "vCPU_hours": 2.0, "longest_run": "Our DFT code, LDA single point (80 atoms, 4×4×4 k-mesh, spin-polarised): 54 s on 16 vCPUs (AMD EPYC)"}], "GGAs": [{"method": "BLYP", "program": "our DFT code", "values": {"formation energy": -2.867}, "volume_above_measured_percent": 5.5, "magnetic_order": "antiferromagnetic", "vCPU_hours": 2.7, "longest_run": "Our DFT code, BLYP single point with band energies (80 atoms, 4×4×4 k-mesh, bands at 12 k-points, spin-polarised): 92 s on 16 vCPUs (AMD EPYC)"}, {"method": "PBE", "program": "our DFT code", "values": {"formation energy": -2.748}, "volume_above_measured_percent": 2.9, "magnetic_order": "antiferromagnetic", "vCPU_hours": 2.3, "longest_run": "Our DFT code, PBE relaxation (80 atoms, 3×3×3 k-mesh, spin-polarised, 6 steps): 52 s on 16 vCPUs (AMD EPYC)"}, {"method": "PBEsol", "program": "our DFT code", "values": {"formation energy": -2.834}, "volume_above_measured_percent": -0.7, "magnetic_order": "antiferromagnetic", "vCPU_hours": 2.2, "longest_run": "Our DFT code, PBEsol single point (80 atoms, 4×4×4 k-mesh, spin-polarised): 64 s on 16 vCPUs (AMD EPYC)"}, {"method": "revPBE", "program": "our DFT code", "values": {"formation energy": -2.591}, "volume_above_measured_percent": 5.3, "magnetic_order": "antiferromagnetic", "vCPU_hours": 2.0, "longest_run": "Our DFT code, revPBE single point (80 atoms, 4×4×4 k-mesh, spin-polarised): 40 s on 16 vCPUs (AMD EPYC)"}, {"method": "RPBE", "program": "our DFT code", "values": {"formation energy": -2.576}, "volume_above_measured_percent": 6.2, "magnetic_order": "antiferromagnetic", "vCPU_hours": 2.3, "longest_run": "Our DFT code, RPBE single point (80 atoms, 4×4×4 k-mesh, spin-polarised): 56 s on 16 vCPUs (AMD EPYC)"}], "GGAs with dispersion forces": [{"method": "BEEF-vdW", "program": "VASP 6.6.1", "values": {"formation energy": -2.805}, "volume_above_measured_percent": 3.8, "magnetic_order": "antiferromagnetic"}, {"method": "optB86b-vdW", "program": "VASP 6.6.1", "values": {"formation energy": -2.945}, "volume_above_measured_percent": 0.6, "magnetic_order": "antiferromagnetic"}, {"method": "optB88-vdW", "program": "VASP 6.6.1", "values": {"formation energy": -3.029}, "volume_above_measured_percent": 1.3, "magnetic_order": "antiferromagnetic"}, {"method": "PBE+D3", "program": "our DFT code", "values": {"formation energy": -2.835}, "volume_above_measured_percent": 0.6, "magnetic_order": "antiferromagnetic", "vCPU_hours": 2.0, "longest_run": "Our DFT code, PBE+D3 single point (80 atoms, 2×2×2 k-mesh, spin-polarised, light settings): 41 s on 4 vCPUs (AMD EPYC)"}, {"method": "rev-vdW-DF2", "program": "VASP 6.6.1", "values": {"formation energy": -2.931}, "volume_above_measured_percent": 0.8, "magnetic_order": "antiferromagnetic"}, {"method": "revPBE+D3", "program": "our DFT code", "values": {"formation energy": -2.763}, "volume_above_measured_percent": 0.7, "magnetic_order": "antiferromagnetic", "vCPU_hours": 2.2, "longest_run": "Our DFT code, revPBE+D3 single point with band energies (80 atoms, 4×4×4 k-mesh, bands at 12 k-points, spin-polarised): 55 s on 16 vCPUs (AMD EPYC)"}, {"method": "rVV10", "program": "VASP 6.6.1", "values": {"formation energy": -2.946}, "volume_above_measured_percent": 2.8, "magnetic_order": "antiferromagnetic"}, {"method": "vdW-DF-cx", "program": "VASP 6.6.1", "values": {"formation energy": -2.89}, "volume_above_measured_percent": -0.1, "magnetic_order": "antiferromagnetic"}, {"method": "vdW-DF2", "program": "VASP 6.6.1", "values": {"formation energy": -3.046}, "volume_above_measured_percent": 6.3, "magnetic_order": "antiferromagnetic"}, {"method": "vdW-DF3-opt2", "program": "VASP 6.6.1", "values": {"formation energy": -2.966}, "volume_above_measured_percent": 0.3, "magnetic_order": "antiferromagnetic"}], "meta-GGAs": [{"method": "LAK", "program": "VASP 6.6.1", "values": {"formation energy": -3.119}, "volume_above_measured_percent": 1.7, "magnetic_order": "antiferromagnetic"}, {"method": "MS2", "program": "VASP 6.6.1", "values": {"formation energy": -2.925}, "volume_above_measured_percent": 0.1, "magnetic_order": "antiferromagnetic"}, {"method": "revTPSS", "program": "VASP 6.6.1", "notes": ["In our tests this functional took one or more elements, which it isn't run on, to energies that seem too low by over 0.1 eV per atom. A compound could do the same."], "values": {"formation energy": -2.834}, "volume_above_measured_percent": 1.0, "magnetic_order": "antiferromagnetic"}, {"method": "r²SCAN", "program": "our DFT code", "values": {"formation energy": -3.093, "cohesive energy": 6.16}, "volume_above_measured_percent": 0.1, "magnetic_order": "antiferromagnetic", "vCPU_hours": 2.6, "longest_run": "Our DFT code, r²SCAN single point (80 atoms, 4×4×4 k-mesh, spin-polarised): 76 s on 16 vCPUs (AMD EPYC)"}, {"method": "r²SCAN", "program": "VASP 6.6.1", "values": {"formation energy": -3.099, "cohesive energy": 6.14}, "volume_above_measured_percent": 0.1, "magnetic_order": "antiferromagnetic"}, {"method": "r²SCAN+D3", "program": "our DFT code", "values": {"formation energy": -3.14}, "volume_above_measured_percent": -0.8, "magnetic_order": "antiferromagnetic", "vCPU_hours": 2.9, "longest_run": "Our DFT code, r²SCAN+D3 single point with band energies (80 atoms, 4×4×4 k-mesh, bands at 8 k-points, spin-polarised): 93 s on 16 vCPUs (AMD EPYC)"}, {"method": "r²SCAN+D4", "program": "our DFT code", "values": {"formation energy": -3.136}, "volume_above_measured_percent": -0.6, "magnetic_order": "antiferromagnetic", "vCPU_hours": 2.5, "longest_run": "Our DFT code, r²SCAN+D4 single point with band energies (80 atoms, 4×4×4 k-mesh, bands at 12 k-points, spin-polarised): 53 s on 16 vCPUs (AMD EPYC)"}, {"method": "r²SCAN+rVV10", "program": "our DFT code", "values": {"formation energy": -3.151, "cohesive energy": 6.29}, "volume_above_measured_percent": -0.7, "magnetic_order": "antiferromagnetic", "vCPU_hours": 2.7, "longest_run": "Our DFT code, r²SCAN+rVV10 single point (80 atoms, 4×4×4 k-mesh, spin-polarised): 81 s on 16 vCPUs (AMD EPYC)"}, {"method": "SCAN", "program": "VASP 6.6.1", "values": {"formation energy": -3.139}, "volume_above_measured_percent": -0.5, "magnetic_order": "antiferromagnetic"}], "functionals with a Hubbard U": [{"method": "PBE+U", "program": "our DFT code", "is_fitted_to_such_measurements": true, "notes": ["The reference energies of O₂, F₂, Cl₂ and each metal with a U, and most values of U, were fitted to measured formation enthalpies, which may have included this crystal's."], "values": {"formation energy": -3.089}, "volume_above_measured_percent": 3.3, "magnetic_order": "antiferromagnetic", "vCPU_hours": 2.3, "longest_run": "Our DFT code, PBE+U single point (80 atoms, 2×2×2 k-mesh, spin-polarised, light settings): 53 s on 4 vCPUs (AMD EPYC)"}, {"method": "r²SCAN+U", "program": "our DFT code", "is_fitted_to_such_measurements": true, "notes": ["The reference energies of O₂, F₂, Cl₂ and each metal with a U, and most values of U, were fitted to measured formation enthalpies, which may have included this crystal's."], "values": {"formation energy": -3.149}, "volume_above_measured_percent": 0.3, "magnetic_order": "antiferromagnetic", "vCPU_hours": 2.4, "H100_GPU_hours": 0.0026, "longest_run": "Our DFT code, r²SCAN+U single point (80 atoms, 2×2×2 k-mesh, spin-polarised, light settings): 1.8 min on 4 vCPUs (Intel Xeon 6975P-C)"}], "hybrid functionals": [{"method": "B3LYP", "program": "our DFT code", "values": {"formation energy": -3.092}, "volume_above_measured_percent": 2.4, "magnetic_order": "antiferromagnetic", "vCPU_hours": 15, "longest_run": "Our DFT code, B3LYP single point (80 atoms, 2×2×2 k-mesh, spin-polarised): 5.3 min on 32 vCPUs (AMD EPYC)"}, {"method": "HSE06", "program": "our DFT code", "values": {"formation energy": -2.958}, "volume_above_measured_percent": 0.1, "magnetic_order": "antiferromagnetic", "vCPU_hours": 20, "longest_run": "Our DFT code, HSE06 single point (80 atoms, 2×2×2 k-mesh, spin-polarised): 15 min on 32 vCPUs (AMD EPYC)"}, {"method": "HSE06+D3", "program": "our DFT code", "values": {"formation energy": -3.058}, "volume_above_measured_percent": -2.2, "magnetic_order": "antiferromagnetic", "vCPU_hours": 14, "longest_run": "Our DFT code, HSE06+D3 single point (80 atoms, 2×2×2 k-mesh, spin-polarised): 6.6 min on 32 vCPUs (AMD EPYC)"}, {"method": "HSEsol", "program": "our DFT code", "values": {"formation energy": -3.057}, "volume_above_measured_percent": -2.3, "magnetic_order": "antiferromagnetic", "vCPU_hours": 39, "longest_run": "Our DFT code, HSEsol relaxation (80 atoms, 2×2×2 k-mesh, spin-polarised, 5 steps): 18 min on 32 vCPUs (AMD EPYC)"}, {"method": "PBE0", "program": "our DFT code", "values": {"formation energy": -2.972}, "volume_above_measured_percent": 0.1, "magnetic_order": "antiferromagnetic", "vCPU_hours": 18, "longest_run": "Our DFT code, PBE0 single point (80 atoms, 2×2×2 k-mesh, spin-polarised): 9.6 min on 32 vCPUs (Intel Xeon)"}, {"method": "r²SCAN0", "program": "our DFT code", "values": {"formation energy": -3.188}, "volume_above_measured_percent": -1.3, "magnetic_order": "antiferromagnetic, undecided", "vCPU_hours": 20, "longest_run": "Our DFT code, r²SCAN0 single point (80 atoms, 2×2×2 k-mesh, spin-polarised): 11 min on 32 vCPUs (Intel Xeon)"}, {"method": "r²SCANh", "program": "our DFT code", "values": {"formation energy": -3.136}, "volume_above_measured_percent": -0.5, "magnetic_order": "antiferromagnetic", "vCPU_hours": 14, "longest_run": "Our DFT code, r²SCANh single point (80 atoms, 2×2×2 k-mesh, spin-polarised): 6.9 min on 32 vCPUs (Intel Xeon)"}]}, "without_a_value": [{"methods": ["AM05 in VASP"], "why": "It ran, and gave no value of this that we count. Its report says: Elemental O couldn't be calculated in AM05, so there is no formation energy."}, {"methods": ["OFR2 in VASP"], "why": "Our set-up doesn't run it."}]}